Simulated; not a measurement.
{"series": "A free film of a compound in the phase rutile (P4₂/mnm) with (001) faces, 3 layers of cations thick, at its crystal's own lattice, bare", "what_changes": "the compound", "about": "These values are gathered from the members' own records, and the series may have further members that aren't given here. A pair of members is compared in the methods that have both. The methods disagree on it if two put it in opposite orders, each by more than any stated margin, and it's otherwise too close to tell if one is within that margin. Signs are counted likewise. A percentage is null where the mean size is within the margin. Agreement between methods doesn't show that they're right.", "quantities": [{"quantity": "the mean surface energy of its two faces, in J/m²", "methods_and_checks": ["Single points, in VASP unless another code is named, on r²SCAN+rVV10 structures that the learned potential PET-MAD searched, at 0 K with static nuclei. One-shot HSE06 is HSE06's energy and levels on r²SCAN+rVV10's orbitals, without self-consistency. r²SCAN+rVV10's bare surface energies, as means over Wulff shapes, against 17 measured on oxides, nearly all by calorimetry on powders: 28% off on average (our mark is 25%), and 7 are too large in size; the changes between them are 79% off (mark 50%), and 37 of 49 go the right way. This missed our marks. The measurements disagree too: monoclinic ZrO2 has 3.45 J/m² by its heat of solution (Radha et al., 2009), and 1.93 by that of adsorbing water (Drazin and Castro, 2015). r²SCAN+rVV10's shifts of the outer atoms, against 18 from diffraction on TiO2, Al2O3, MgO and ZnO: 64% off on average (our mark is 40%), and 12 are too large in size; 16 of 18 have the right sign. This missed our marks. A search with twice the effort, from another seed, found a lower form, by over 0.02 J/m², in 0 of 40 bare films that keep their phase. The largest gain was 0.00 J/m², or 0% of their mean surface energy. The records give the forms so found, but a film with no such start may have missed as much."], "members": [{"member": "TiO2", "note": "It keeps its phase only while its symmetry is held.", "r²SCAN+rVV10": 2.416, "r²SCAN": 2.22, "PBEsol": 2.081, "LDA": 2.329, "one-shot HSE06": 2.151, "HSE06": 2.157}, {"member": "SnO2", "r²SCAN+rVV10": 2.493, "r²SCAN": 2.302, "PBEsol": 2.14, "LDA": 2.399, "one-shot HSE06": 2.23, "HSE06": 2.209}, {"member": "GeO2", "note": "It keeps its phase only while its symmetry is held.", "r²SCAN+rVV10": 2.753, "r²SCAN": 2.516, "PBEsol": 2.354, "LDA": 2.708, "one-shot HSE06": 2.412, "HSE06": 2.401}], "agreement": {"margin": 0.02, "all methods": {"on_each_member's_sign": {"agree": 3, "disagree": 0}, "on_each_pair's_order": {"agree": 3, "disagree": 0}}, "r²SCAN against r²SCAN+rVV10": {"on_each_member's_sign": {"agree": 3, "disagree": 0}, "on_each_pair's_order": {"agree": 3, "disagree": 0}, "mean_difference": -0.208, "mean_absolute_difference_as_percent_of_the_mean_size": 8.1, "mean_absolute_difference_in_changes_between_members_as_percent_of_their_mean_size": 13.6}, "PBEsol against r²SCAN+rVV10": {"on_each_member's_sign": {"agree": 3, "disagree": 0}, "on_each_pair's_order": {"agree": 3, "disagree": 0}, "mean_difference": -0.362, "mean_absolute_difference_as_percent_of_the_mean_size": 14.2, "mean_absolute_difference_in_changes_between_members_as_percent_of_their_mean_size": 19.0}, "LDA against r²SCAN+rVV10": {"on_each_member's_sign": {"agree": 3, "disagree": 0}, "on_each_pair's_order": {"agree": 3, "disagree": 0}, "mean_difference": -0.0753, "mean_absolute_difference_as_percent_of_the_mean_size": 2.9, "mean_absolute_difference_in_changes_between_members_as_percent_of_their_mean_size": 14.5}, "one-shot HSE06 against r²SCAN+rVV10": {"on_each_member's_sign": {"agree": 3, "disagree": 0}, "on_each_pair's_order": {"agree": 3, "disagree": 0}, "mean_difference": -0.29, "mean_absolute_difference_as_percent_of_the_mean_size": 11.3, "mean_absolute_difference_in_changes_between_members_as_percent_of_their_mean_size": 23.1}, "HSE06 against r²SCAN+rVV10": {"on_each_member's_sign": {"agree": 3, "disagree": 0}, "on_each_pair's_order": {"agree": 3, "disagree": 0}, "mean_difference": -0.298, "mean_absolute_difference_as_percent_of_the_mean_size": 11.7, "mean_absolute_difference_in_changes_between_members_as_percent_of_their_mean_size": 27.6}}}, {"quantity": "the film's energy over the compound's usual crystal, in meV per cation", "methods_and_checks": ["Single points, in VASP unless another code is named, on r²SCAN+rVV10 structures that the learned potential PET-MAD searched, at 0 K with static nuclei. One-shot HSE06 is HSE06's energy and levels on r²SCAN+rVV10's orbitals, without self-consistency. r²SCAN+rVV10's bare surface energies, as means over Wulff shapes, against 17 measured on oxides, nearly all by calorimetry on powders: 28% off on average (our mark is 25%), and 7 are too large in size; the changes between them are 79% off (mark 50%), and 37 of 49 go the right way. This missed our marks. The measurements disagree too: monoclinic ZrO2 has 3.45 J/m² by its heat of solution (Radha et al., 2009), and 1.93 by that of adsorbing water (Drazin and Castro, 2015). r²SCAN+rVV10's shifts of the outer atoms, against 18 from diffraction on TiO2, Al2O3, MgO and ZnO: 64% off on average (our mark is 40%), and 12 are too large in size; 16 of 18 have the right sign. This missed our marks. A search with twice the effort, from another seed, found a lower form, by over 0.02 J/m², in 0 of 40 bare films that keep their phase. The largest gain was 0.00 J/m², or 0% of their mean surface energy. The records give the forms so found, but a film with no such start may have missed as much."], "members": [{"member": "TiO2", "note": "It keeps its phase only while its symmetry is held.", "r²SCAN+rVV10": 2112.0, "r²SCAN": 1941.4, "PBEsol": 1819.0, "LDA": 2036.2, "one-shot HSE06": 1880.8, "HSE06": 1885.5}, {"member": "SnO2", "r²SCAN+rVV10": 2338.4, "r²SCAN": 2159.2, "PBEsol": 2007.6, "LDA": 2249.8, "one-shot HSE06": 2091.8, "HSE06": 2072.2}, {"member": "GeO2", "note": "It keeps its phase only while its symmetry is held.", "r²SCAN+rVV10": 2221.6, "r²SCAN": 2031.0, "PBEsol": 1900.2, "LDA": 2185.3, "one-shot HSE06": 1946.5, "HSE06": 1938.2}], "agreement": {"margin": 3.0, "all methods": {"on_each_member's_sign": {"agree": 3, "disagree": 0}, "on_each_pair's_order": {"agree": 3, "disagree": 0}}, "r²SCAN against r²SCAN+rVV10": {"on_each_member's_sign": {"agree": 3, "disagree": 0}, "on_each_pair's_order": {"agree": 3, "disagree": 0}, "mean_difference": -180.0, "mean_absolute_difference_as_percent_of_the_mean_size": 8.1, "mean_absolute_difference_in_changes_between_members_as_percent_of_their_mean_size": 8.8}, "PBEsol against r²SCAN+rVV10": {"on_each_member's_sign": {"agree": 3, "disagree": 0}, "on_each_pair's_order": {"agree": 3, "disagree": 0}, "mean_difference": -315.0, "mean_absolute_difference_as_percent_of_the_mean_size": 14.2, "mean_absolute_difference_in_changes_between_members_as_percent_of_their_mean_size": 16.7}, "LDA against r²SCAN+rVV10": {"on_each_member's_sign": {"agree": 3, "disagree": 0}, "on_each_pair's_order": {"agree": 3, "disagree": 0}, "mean_difference": -66.9, "mean_absolute_difference_as_percent_of_the_mean_size": 3.0, "mean_absolute_difference_in_changes_between_members_as_percent_of_their_mean_size": 23.1}, "one-shot HSE06 against r²SCAN+rVV10": {"on_each_member's_sign": {"agree": 3, "disagree": 0}, "on_each_pair's_order": {"agree": 3, "disagree": 0}, "mean_difference": -251.0, "mean_absolute_difference_as_percent_of_the_mean_size": 11.3, "mean_absolute_difference_in_changes_between_members_as_percent_of_their_mean_size": 19.4}, "HSE06 against r²SCAN+rVV10": {"on_each_member's_sign": {"agree": 3, "disagree": 0}, "on_each_pair's_order": {"agree": 3, "disagree": 0}, "mean_difference": -259.0, "mean_absolute_difference_as_percent_of_the_mean_size": 11.6, "mean_absolute_difference_in_changes_between_members_as_percent_of_their_mean_size": 25.1}}}, {"quantity": "the film's gap, in eV", "methods_and_checks": ["Single points, in VASP unless another code is named, on r²SCAN+rVV10 structures that the learned potential PET-MAD searched, at 0 K with static nuclei. One-shot HSE06 is HSE06's energy and levels on r²SCAN+rVV10's orbitals, without self-consistency. The crystals' ionisation energies in HSE06, one-shot or self-consistent, against 9 from photoemission on oxides and GaN: 7% off on average (our mark is 10%), and 3 are too large in size; the changes between them are 71% off (mark 50%), and 24 of 27 go the right way. This missed our marks. A search with twice the effort, from another seed, found a lower form, by over 0.02 J/m², in 0 of 40 bare films that keep their phase. The largest gain was 0.00 J/m², or 0% of their mean surface energy. The records give the forms so found, but a film with no such start may have missed as much. One-shot gaps are wider than self-consistent ones by 10% in TiO2, 32% in CeO2, and within 5% of them in our other compounds that had both."], "members": [{"member": "TiO2", "note": "It keeps its phase only while its symmetry is held.", "r²SCAN+rVV10": 1.78, "one-shot HSE06": 3.44, "HSE06": 3.0}, {"member": "SnO2", "r²SCAN+rVV10": 0.97, "one-shot HSE06": 2.07, "HSE06": 2.05}, {"member": "GeO2", "note": "It keeps its phase only while its symmetry is held.", "r²SCAN+rVV10": 1.18, "one-shot HSE06": 2.37, "HSE06": 2.36}], "agreement": {"margin": 0.05, "all methods": {"on_each_member's_sign": {"agree": 3, "disagree": 0}, "on_each_pair's_order": {"agree": 3, "disagree": 0}}, "one-shot HSE06 against r²SCAN+rVV10": {"on_each_member's_sign": {"agree": 3, "disagree": 0}, "on_each_pair's_order": {"agree": 3, "disagree": 0}, "mean_difference": 1.32, "mean_absolute_difference_as_percent_of_the_mean_size": 100.5, "mean_absolute_difference_in_changes_between_members_as_percent_of_their_mean_size": 69.1}, "HSE06 against r²SCAN+rVV10": {"on_each_member's_sign": {"agree": 3, "disagree": 0}, "on_each_pair's_order": {"agree": 3, "disagree": 0}, "mean_difference": 1.16, "mean_absolute_difference_as_percent_of_the_mean_size": 88.5, "mean_absolute_difference_in_changes_between_members_as_percent_of_their_mean_size": 17.3}}}, {"quantity": "the crystal's ionisation energy through the film's faces, as their mean, in eV", "methods_and_checks": ["Single points, in VASP unless another code is named, on r²SCAN+rVV10 structures that the learned potential PET-MAD searched, at 0 K with static nuclei. One-shot HSE06 is HSE06's energy and levels on r²SCAN+rVV10's orbitals, without self-consistency. The crystals' ionisation energies in HSE06, one-shot or self-consistent, against 9 from photoemission on oxides and GaN: 7% off on average (our mark is 10%), and 3 are too large in size; the changes between them are 71% off (mark 50%), and 24 of 27 go the right way. This missed our marks. A search with twice the effort, from another seed, found a lower form, by over 0.02 J/m², in 0 of 40 bare films that keep their phase. The largest gain was 0.00 J/m², or 0% of their mean surface energy. The records give the forms so found, but a film with no such start may have missed as much. One-shot gaps are wider than self-consistent ones by 10% in TiO2, 32% in CeO2, and within 5% of them in our other compounds that had both."], "members": [{"member": "TiO2", "note": "It keeps its phase only while its symmetry is held.", "r²SCAN+rVV10": 5.82, "one-shot HSE06": 6.5, "HSE06": 6.53}, {"member": "SnO2", "r²SCAN+rVV10": 6.91, "one-shot HSE06": 7.77, "HSE06": 7.7}, {"member": "GeO2", "note": "It keeps its phase only while its symmetry is held.", "r²SCAN+rVV10": 7.75, "one-shot HSE06": 8.64, "HSE06": 8.66}], "agreement": {"margin": 0.05, "all methods": {"on_each_member's_sign": {"agree": 3, "disagree": 0}, "on_each_pair's_order": {"agree": 3, "disagree": 0}}, "one-shot HSE06 against r²SCAN+rVV10": {"on_each_member's_sign": {"agree": 3, "disagree": 0}, "on_each_pair's_order": {"agree": 3, "disagree": 0}, "mean_difference": 0.81, "mean_absolute_difference_as_percent_of_the_mean_size": 11.9, "mean_absolute_difference_in_changes_between_members_as_percent_of_their_mean_size": 10.9}, "HSE06 against r²SCAN+rVV10": {"on_each_member's_sign": {"agree": 3, "disagree": 0}, "on_each_pair's_order": {"agree": 3, "disagree": 0}, "mean_difference": 0.803, "mean_absolute_difference_as_percent_of_the_mean_size": 11.8, "mean_absolute_difference_in_changes_between_members_as_percent_of_their_mean_size": 10.4}}}, {"quantity": "the mean surface stress, in N/m", "methods_and_checks": ["Single points, in VASP unless another code is named, on r²SCAN+rVV10 structures that the learned potential PET-MAD searched, at 0 K with static nuclei. One-shot HSE06 is HSE06's energy and levels on r²SCAN+rVV10's orbitals, without self-consistency. It hasn't been checked against measurements. A search with twice the effort, from another seed, found a lower form, by over 0.02 J/m², in 0 of 40 bare films that keep their phase. The largest gain was 0.00 J/m², or 0% of their mean surface energy. The records give the forms so found, but a film with no such start may have missed as much."], "members": [{"member": "TiO2", "note": "It keeps its phase only while its symmetry is held.", "r²SCAN+rVV10": 2.16}, {"member": "SnO2", "r²SCAN+rVV10": 2.68}, {"member": "GeO2", "note": "It keeps its phase only while its symmetry is held.", "r²SCAN+rVV10": 4.14}]}]}